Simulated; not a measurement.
{"subject": "Diffusion of Zr along the coincidence interface of Cu(111) with Ti-terminated TiN(111)", "series": ["Solutes and the host's own atoms diffusing along the coincidence interface of Cu(111) with Ti-terminated TiN(111), in which the moving element changes", "Diffusion of Zr along interfaces of Cu (fcc), in which the liner or cap changes"], "method": "Plane-wave PAW r²SCAN, at a cutoff of 510 eV, with no spin–orbit coupling, zero-point energy, tunnelling or entropy. The periodic cell has 147 sites and one defect, 8.8 Å from its images. Its size is fixed, as are the atoms at its second interface, 14.7 Å away through the Cu and 9.6 Å on the other side. The perfect crystal's cell has 108 sites, and meshes that are about as dense. A learned potential proposed the defect's forms and the hops between them, some of several atoms at once, from 4.5 Å into the Cu, where heights are negative, to 1.0 Å beyond the interface. The guest wasn't tried on the sites of the TiN or inside that, where it may lie lower. An optimiser of ours then relaxed on r²SCAN's forces the forms that might be lowest, and the forms and saddles of the lowest routes, aiming at 0.03 eV/Å, on 6 k-points and with a Gaussian smearing of 0.25 eV. Those runs had no spin. Hops in which atoms pass from site to site in a ring round the cell were left out. Each relaxed hop was traced from end to end, in steps that move no atom by more than about 1 Å, so a short one may have no points but its ends and its top. No frequencies were calculated. Each energy is a single point on 35 k-points, with a search for lower electronic states, extrapolated from a smearing of 0.15 eV. There the program solves a few k-points and interpolates to the rest, and the search's trials take a coarser mesh. The other methods are such single points on r²SCAN's deciding structures, on 35 k-points, scaled to their own volume of Cu: PBEsol (480 eV, lengths × 0.9964) and RPBE (480 eV, lengths × 1.0269). Lengths, charges and moments are r²SCAN's. A route is a chain of hops that carries Zr on without end, at least partly along the named direction, and its migration barrier is its highest point over that defect's lowest form. A guest and its vacancy or extra atom travel together, within about half the cell's width, so routes on which they part are left out. Each activation energy counts from the lowest state in its own cell, so where the interface binds the mover it can have a higher one than the crystal and still carry more. An activation energy adds the cost of forming that defect from the lowest state of Zr in the same cell, with the host's atoms taken from or given to the perfect crystal.", "known_errors": "In random cases without a gap, a second search, twice as hard and on another potential, changed the easiest direction's value by 0.03 eV on average (2% of the mean value), and by over 0.1 eV in 4 of 32, and the other direction's by 0.02 eV on average (1% of the mean value), and by over 0.1 eV in 3 of 32. In tests, mostly of metals' grain boundaries, a new search in a cell of about twice the area changed the easiest direction's value by 0.15 eV on average (8% of the mean value), and by over 0.1 eV in 7 of 12, and the other direction's by 0.13 eV on average (6% of the mean value), and by over 0.1 eV in 3 of 11. One ordered boundary or interface at 0 K isn't a real one, which is more disordered and has many routes.", "lab_check": "This sort missed its lab check, of activation energies along wires' interfaces. Differences between liners or caps were off by 0.39 eV, or 128% of their measured size. Real liners and caps are often amorphous, and ours are crystals.", "clean_interface": {"method": "r²SCAN", "surface_cells_of_wire_and_partner": [4, 3], "angle_between_their_shortest_lattice_vectors_deg": 30.0, "wire_strain_percent": 0, "partner_principal_strains_percent": [-2.4, -2.4], "wire_thickness_A": 14.7, "partner_thickness_A": 9.6, "wire_atoms_in_a_full_layer": 12, "wire_atoms_added_at_the_interface": 0, "wires_outer_layers": [{"atoms": 12, "spacing_from_the_partners_first_layer_A": 2.27}], "pairs_across_the_interface": {"Cu-N": {"shortest_A": 3.52}, "Cu-Ti": {"shortest_A": 2.5, "within_3.5_A": {"pairs_per_nm2": 54.2, "mean_A": 2.87}}}, "work_of_separation_J_m2": 3.65, "work_of_parting_one_layer_within_the_wire_J_m2": 3.0, "found_by": "learned potentials' searches over translations and the number of the wire's atoms, with the lowest forms relaxed in r²SCAN. The orientation and termination were chosen, and the interface was kept sharp."}, "doubts": ["Some of these results are doubtful; see the notes after them."], "in_the_perfect_crystal": [{"defect": "Zr on a site", "searched": {"PET-MAD": {"starts": 5, "forms": 1}, "r²SCAN": {"forms": 1}}, "forms": [{"form": "A", "Zr": {"neighbours_A": {"Cu": [2.63, 2.63, 2.63, 2.63, 2.63, 2.63, 2.63, 2.63, 2.63, 2.64, 2.64, 2.64]}, "next_atom_beyond_those_A": 3.56, "Voronoi_volume_A3": 12.9, "from_the_nearest_Cu_site_A": 0.0, "Bader_charge_e": 1.51}, "over_the_lowest_form_eV": {"r²SCAN": 0.0}}], "lowest_form_over_the_lowest_state_of_Zr_here_eV": {"r²SCAN": 0.0, "PBEsol": 0.0, "RPBE": 0.0}}, {"defect": "Zr in place of Cu, with one Cu vacancy", "searched": {"PET-MAD": {"starts": 20, "forms": 6, "paths": 9}, "r²SCAN": {"forms": 2, "paths": 2}}, "forms": [{"form": "A", "Zr": {"neighbours_A": {"Cu": [2.57, 2.57, 2.57, 2.57, 2.64, 2.64, 2.74, 2.74, 2.74, 2.74, 2.83]}, "next_atom_beyond_those_A": 3.25, "Voronoi_volume_A3": 14.6, "from_the_nearest_Cu_site_A": 0.35, "Bader_charge_e": 1.55}, "emptiest_Cu_site_before_it_was_emptied": {"neighbours_A": {"Cu": [2.53, 2.53, 2.53, 2.53, 2.53, 2.53, 2.53, 2.53, 2.53, 2.53, 2.53, 2.53]}, "next_atom_beyond_those_A": 3.58, "Voronoi_volume_A3": 11.4}, "nearest_atom_to_that_site_now_A": 2.18, "Zr_to_that_A": 2.18, "over_the_lowest_form_eV": {"r²SCAN": 0.0}}, {"form": "B", "Zr": {"neighbours_A": {"Cu": [2.62, 2.63, 2.63, 2.63, 2.63, 2.63, 2.63, 2.64, 2.64, 2.64, 2.65, 2.65]}, "next_atom_beyond_those_A": 3.54, "Voronoi_volume_A3": 12.9, "from_the_nearest_Cu_site_A": 0.03, "Bader_charge_e": 1.51}, "emptiest_Cu_site_before_it_was_emptied": {"neighbours_A": {"Cu": [2.53, 2.53, 2.53, 2.53, 2.53, 2.53, 2.53, 2.53, 2.53, 2.53, 2.53, 2.53]}, "next_atom_beyond_those_A": 3.58, "Voronoi_volume_A3": 11.4}, "nearest_atom_to_that_site_now_A": 2.42, "Zr_to_that_A": 4.36, "over_the_lowest_form_eV": {"r²SCAN": 0.24}}], "lowest_form_over_the_lowest_state_of_Zr_here_eV": {"r²SCAN": 0.86, "PBEsol": 0.96, "RPBE": 0.81}, "main_hops": [{"hop": 1, "between_forms": ["A", "A"], "atoms_that_move_A": [["Zr", 1.84]], "Zr_at_the_top": {"neighbours_A": {"Cu": [2.49, 2.49, 2.5, 2.5, 2.8, 2.81, 2.81, 2.81]}, "next_atom_beyond_those_A": 3.27, "Voronoi_volume_A3": 15.7, "Bader_charge_e": 1.59}, "top_over_its_two_ends_eV": {"r²SCAN": [0.28, 0.28]}, "top_over_the_lowest_form_eV": {"r²SCAN": 0.28}}, {"hop": 2, "between_forms": ["A", "B"], "atoms_that_move_A": [["Cu", 2.4]], "Cu_at_the_top": {"neighbours_A": {"Cu": [2.33, 2.34, 2.35, 2.35]}, "next_atom_beyond_those_A": 2.7, "Voronoi_volume_A3": 14.4, "Bader_charge_e": -0.0}, "top_over_its_two_ends_eV": {"r²SCAN": [0.7, 0.45]}, "top_over_the_lowest_form_eV": {"r²SCAN": 0.7}}], "lowest_route_in_any_direction": {"hops_in_a_repeat": 7, "repeat_A": 2.53, "highest_hop": 2, "migration_barrier_eV": {"r²SCAN": 0.7, "PBEsol": 0.71, "RPBE": 0.58}}}, {"defect": "Zr as an interstitial, or on a site beside an interstitial Cu atom", "not_calculated": "The learned potential put this defect's forms, and any routes that it found, over 1 eV above another's."}], "at_the_interface": [{"defect": "Zr on a site", "searched": {"PET-MAD": {"starts": 20, "forms": 4}, "r²SCAN": {"forms": 3}}, "forms": [{"form": "A", "Zr": {"height_A": -1.23, "neighbours_A": {"Cu": [2.58, 2.58, 2.63, 2.64, 2.65, 2.65, 2.66, 2.66, 2.66], "Ti": [2.61]}, "next_atom_beyond_those_A": 3.25, "Voronoi_volume_A3": 14.0, "from_the_nearest_Cu_site_A": 0.22, "Bader_charge_e": 1.19}, "over_the_lowest_form_eV": {"r²SCAN": 0.0}}], "lowest_form_over_the_lowest_state_of_Zr_here_eV": {"r²SCAN": 0.0, "PBEsol": 0.0, "RPBE": 0.0}}, {"defect": "Zr in place of Cu, with one Cu vacancy", "searched": {"PET-MAD": {"starts": 96, "forms": 66, "paths": 262}, "r²SCAN": {"forms": 11, "paths": 11, "further_tops_looked_at": 6}}, "forms": [{"form": "A", "Zr": {"height_A": -2.59, "neighbours_A": {"Cu": [2.55, 2.55, 2.58, 2.61, 2.68, 2.68, 2.77, 2.82, 2.92, 2.93, 3.01, 3.04, 3.06]}, "next_atom_beyond_those_A": 3.58, "Voronoi_volume_A3": 15.2, "from_the_nearest_Cu_site_A": 0.74, "Bader_charge_e": 1.58}, "emptiest_Cu_site_before_it_was_emptied": {"height_A": -1.16, "neighbours_A": {"Cu": [2.4, 2.49, 2.53, 2.53, 2.54, 2.54, 2.54, 2.59, 2.66], "Ti": [2.5]}, "next_atom_beyond_those_A": 3.12, "Voronoi_volume_A3": 12.5}, "nearest_atom_to_that_site_now_A": 1.84, "Zr_to_that_A": 1.96, "host_atoms_well_off_their_sites": 1, "over_the_lowest_form_eV": {"r²SCAN": 0.0}}, {"form": "B", "Zr": {"height_A": -1.27, "neighbours_A": {"Cu": [2.44, 2.7, 2.76, 2.78, 2.81, 2.82, 2.88, 2.91, 3.09], "Ti": [2.76, 2.96]}, "next_atom_beyond_those_A": 3.3, "Voronoi_volume_A3": 16.3, "from_the_nearest_Cu_site_A": 0.87, "Bader_charge_e": 1.14}, "emptiest_Cu_site_before_it_was_emptied": {"height_A": -1.16, "neighbours_A": {"Cu": [2.4, 2.49, 2.53, 2.53, 2.54, 2.54, 2.54, 2.59, 2.66], "Ti": [2.5]}, "next_atom_beyond_those_A": 3.12, "Voronoi_volume_A3": 12.5}, "nearest_atom_to_that_site_now_A": 1.69, "Zr_to_that_A": 1.85, "host_atoms_well_off_their_sites": 2, "over_the_lowest_form_eV": {"r²SCAN": 0.29}}, {"form": "C", "Zr": {"height_A": -1.22, "neighbours_A": {"Cu": [2.55, 2.65, 2.66, 2.68, 2.7, 2.7, 2.72, 2.74, 2.75], "Ti": [2.69]}, "next_atom_beyond_those_A": 3.02, "Voronoi_volume_A3": 14.7, "from_the_nearest_Cu_site_A": 0.37, "Bader_charge_e": 1.19}, "emptiest_Cu_site_before_it_was_emptied": {"height_A": -1.16, "neighbours_A": {"Cu": [2.4, 2.49, 2.53, 2.53, 2.54, 2.54, 2.54, 2.59, 2.66], "Ti": [2.5]}, "next_atom_beyond_those_A": 3.12, "Voronoi_volume_A3": 12.5}, "nearest_atom_to_that_site_now_A": 1.67, "Zr_to_that_A": 3.91, "over_the_lowest_form_eV": {"r²SCAN": 0.3}}], "main_hops": [{"hop": 1, "between_forms": ["one that isn't listed", "B"], "atoms_that_move_A": [["Cu", 1.76], ["Zr", 1.72], ["Cu", 1.27], ["Cu", 0.97], ["Cu", 0.82]], "Zr_at_the_top": {"height_A": -1.23, "neighbours_A": {"Cu": [2.48, 2.62, 2.64, 2.7, 2.74, 2.9, 2.95, 2.99, 3.07, 3.08], "Ti": [2.64, 3.13]}, "next_atom_beyond_those_A": 3.28, "Voronoi_volume_A3": 15.7, "Bader_charge_e": 1.18}, "top_over_the_lowest_form_eV": {"r²SCAN": 0.59}}, {"hop": 2, "between_forms": ["one that isn't listed", "B"], "atoms_that_move_A": [["Cu", 1.43], ["Cu", 1.38], ["Zr", 0.91], ["Cu", 0.87]], "Zr_at_the_top": {"height_A": -1.22, "neighbours_A": {"Cu": [2.53, 2.62, 2.63, 2.68, 2.7, 2.7, 2.8, 2.91, 3.05], "Ti": [2.62, 3.14]}, "next_atom_beyond_those_A": 3.24, "Voronoi_volume_A3": 15.1, "Bader_charge_e": 1.15}, "top_over_the_lowest_form_eV": {"r²SCAN": 0.62}}, {"hop": 3, "between_forms": ["one that isn't listed", "one that isn't listed"], "atoms_that_move_A": [["Cu", 2.29], ["Zr", 2.14]], "Zr_at_the_top": {"height_A": -1.21, "neighbours_A": {"Cu": [2.54, 2.57, 2.59, 2.6, 2.72, 2.81, 2.82, 2.88, 3.09], "Ti": [2.57]}, "next_atom_beyond_those_A": 3.3, "Voronoi_volume_A3": 15.4, "Bader_charge_e": 1.17}, "top_over_the_lowest_form_eV": {"r²SCAN": 0.66}}, {"hop": 4, "between_forms": ["C", "B"], "atoms_that_move_A": [["Cu", 1.89], ["Cu", 1.71], ["Cu", 1.62], ["Zr", 1.22], ["Cu", 1.03], ["Cu", 0.92], ["Cu", 0.83]], "Zr_at_the_top": {"height_A": -1.26, "neighbours_A": {"Cu": [2.52, 2.6, 2.64, 2.66, 2.69, 2.73, 3.05, 3.09, 3.19], "Ti": [2.72, 3.0]}, "next_atom_beyond_those_A": 3.28, "Voronoi_volume_A3": 15.9, "Bader_charge_e": 1.15}, "top_over_its_two_ends_eV": {"r²SCAN": [0.4, 0.41]}, "top_over_the_lowest_form_eV": {"r²SCAN": 0.7}}], "lowest_route_along_[-101]": {"hops_in_a_repeat": 12, "repeat_A": {"[-101]": 2.53, "[1-21]": 4.38}, "highest_hop": 4, "migration_barrier_eV": {"r²SCAN": 0.7, "PBEsol": 0.76, "RPBE": 0.51}}, "lowest_route_along_[1-21]": {"hops_in_a_repeat": 12, "repeat_A": {"[-101]": 2.53, "[1-21]": 4.38}, "highest_hop": 4, "migration_barrier_eV": {"r²SCAN": 0.7, "PBEsol": 0.76, "RPBE": 0.51}}}, {"defect": "Zr as an interstitial, or on a site beside an interstitial Cu atom", "no_result": "No form of it was relaxed at the interface in an otherwise unchanged host."}], "result": {"in the perfect crystal": {"carried_in_r²SCAN_by": "Zr in place of Cu, with one Cu vacancy", "activation_energy_eV": {"r²SCAN": 1.55, "PBEsol": 1.67, "RPBE": 1.39}}, "along [-101]": {"carried_in_r²SCAN_by": "Zr in place of Cu, with one Cu vacancy", "activation_energy_eV": {"r²SCAN": 1.15, "PBEsol": 1.29, "RPBE": 1.08}}, "along [1-21]": {"carried_in_r²SCAN_by": "Zr in place of Cu, with one Cu vacancy", "activation_energy_eV": {"r²SCAN": 1.15, "PBEsol": 1.29, "RPBE": 1.08}}, "segregation_energy_eV_negative_if_bound": {"r²SCAN": -0.15, "PBEsol": -0.1, "RPBE": -0.22}, "easiest_top_over_the_lowest_state_in_the_perfect_crystal_eV": {"r²SCAN": 1.0, "PBEsol": 1.18, "RPBE": 0.86}, "easiest_direction_less_the_perfect_crystal_eV": {"r²SCAN": -0.4, "PBEsol": -0.39, "RPBE": -0.3}, "agreement": "The methods agree on the sign. In r²SCAN, PBEsol and RPBE the activation energy is lower along the interface. They span 0.10 eV, or 25% of the largest.", "with_the_segregation_energy_counted": {"about": "That difference plus the segregation energy is the change in the activation energy of the flux of Zr, while it's dilute and in equilibrium with the perfect crystal. A strongly bound one soon fills its sites, and then gains less.", "easiest_direction_less_the_perfect_crystal_eV": {"r²SCAN": -0.56, "PBEsol": -0.49, "RPBE": -0.52}, "agreement": "The methods agree on the sign. In r²SCAN, PBEsol and RPBE that flux has a lower activation energy along the interface. They span 0.07 eV, or 13% of the largest."}, "log10_rates": {"about": "The common logarithm of (kT/h) exp(−E/kT), per second, with that activation energy as E. The prefactor is assumed, and entropies and correlation are left out, so it may be off by a few powers of ten.", "at_100_C": {"easiest direction": {"r²SCAN": -2.6, "PBEsol": -4.5, "RPBE": -1.7, "spread": 2.8}, "perfect crystal": {"r²SCAN": -8.0, "PBEsol": -9.7, "RPBE": -5.9, "spread": 3.8}}, "at_400_C": {"easiest direction": {"r²SCAN": 4.5, "PBEsol": 3.5, "RPBE": 5.1, "spread": 1.6}, "perfect crystal": {"r²SCAN": 1.5, "PBEsol": 0.6, "RPBE": 2.7, "spread": 2.1}}}}, "structures": {"of": "Zr in place of Cu, with one Cu vacancy, at the interface, relaxed in r²SCAN", "cell_A": [[7.5849, 4.3791, 0.0], [-7.5849, 4.3791, 0.0], [0.0, 0.0, 24.2582]], "interface_at_z_A": 12.13, "symbols": "N N N Ti Ti Ti N N N Ti Ti Ti N N N Ti Ti Ti Cu Cu Cu Cu Cu Cu Cu Cu Cu Cu Cu Cu Ti Ti Ti N N N Ti Ti Ti N N N Ti Ti Ti Ti Ti Ti N N N Ti Ti Ti N N N Ti Ti Ti Ti Ti Ti N N N Ti Ti Ti N N N Ti Ti Ti Cu Cu Cu Cu Cu Cu Cu Cu Cu Cu Cu Cu Cu Cu Cu Cu Cu Cu Cu Cu Cu Cu Cu Cu Cu Cu Cu Cu Cu Cu Cu Cu Cu Cu Cu Cu Cu Cu Cu Cu Cu Cu Cu Cu Cu Cu Cu Cu Cu Cu Cu Cu Cu Cu Cu Cu Cu Cu Cu Cu Cu Cu Cu Cu Cu Cu Cu Cu Cu Cu Zr", "lowest_form_A": [[-1.7, 2.94, 19.38], [0.83, 1.48, 19.42], [3.36, 0.02, 19.42], [2.54, 1.51, 20.56], [-2.52, 4.37, 20.56], [-0.04, 2.94, 20.56], [-4.22, 7.32, 19.38], [-1.7, 5.86, 19.42], [0.83, 4.4, 19.42], [0.01, 5.89, 20.56], [-5.05, 8.75, 20.56], [-2.57, 7.32, 20.56], [0.83, 7.32, 19.38], [3.36, 5.86, 19.42], [5.89, 4.4, 19.42], [5.06, 5.89, 20.56], [0.01, 8.75, 20.56], [2.49, 7.32, 20.56], [0.97, 2.94, 22.84], [2.03, 0.63, 22.84], [4.56, 0.86, 22.84], [-1.7, 2.94, 22.77], [-1.56, 7.32, 22.84], [-0.5, 5.01, 22.84], [2.03, 5.24, 22.84], [-4.22, 7.32, 22.77], [3.5, 7.32, 22.84], [4.56, 5.01, 22.84], [7.08, 5.24, 22.84], [0.83, 7.32, 22.77], [2.51, 1.54, 13.29], [-2.55, 4.38, 13.27], [-0.04, 2.98, 13.32], [-0.86, 1.49, 14.4], [1.65, 0.04, 14.39], [1.66, 2.96, 14.46], [3.36, 0.04, 15.64], [-1.7, 2.96, 15.65], [0.82, 1.49, 15.64], [-0.01, 0.03, 16.91], [-0.01, 2.95, 16.92], [2.51, 1.49, 16.92], [1.67, 2.94, 18.19], [-0.85, 1.48, 18.18], [1.68, 0.03, 18.18], [-0.01, 5.92, 13.26], [-5.06, 8.76, 13.29], [-2.54, 7.35, 13.27], [-3.38, 5.87, 14.41], [-0.86, 4.44, 14.42], [-0.85, 7.36, 14.4], [0.82, 4.42, 15.65], [-4.22, 7.33, 15.66], [-1.7, 5.87, 15.64], [-2.54, 4.41, 16.91], [-2.54, 7.33, 16.91], [-0.01, 5.88, 16.91], [-0.86, 7.32, 18.18], [-3.38, 5.86, 18.19], [-0.85, 4.41, 18.19], [5.04, 5.9, 13.27], [-0.02, 8.8, 13.11], [2.5, 7.34, 13.24], [1.67, 5.87, 14.41], [4.21, 4.42, 14.43], [4.18, 7.34, 14.44], [5.89, 4.42, 15.62], [0.83, 7.34, 15.62], [3.36, 5.88, 15.64], [2.52, 4.41, 16.92], [2.51, 7.33, 16.91], [5.04, 5.87, 16.91], [4.2, 7.32, 18.18], [1.68, 5.86, 18.19], [4.21, 4.41, 18.19], [2.14, 2.13, 0.66], [3.39, -0.03, 0.66], [0.83, -0.04, 0.66], [-0.39, 2.18, 0.66], [3.41, 1.38, 2.73], [2.14, 3.56, 2.73], [-0.38, 3.56, 2.72], [0.88, 1.37, 2.73], [-0.35, 0.6, 4.8], [-1.61, 2.78, 4.77], [0.91, 2.78, 4.81], [2.17, 0.6, 4.82], [0.94, -0.18, 6.91], [-0.33, 2.0, 6.9], [2.17, 2.0, 6.94], [3.47, -0.17, 6.86], [-0.29, 3.47, 8.91], [3.51, 1.24, 8.94], [2.24, 3.47, 8.97], [1.3, 2.93, 11.24], [2.67, 0.28, 11.16], [-1.24, 2.54, 11.06], [-0.38, 6.51, 0.65], [0.86, 4.34, 0.66], [-1.69, 4.33, 0.65], [-2.92, 6.56, 0.66], [0.89, 5.76, 2.71], [-0.38, 7.94, 2.73], [-2.92, 7.94, 2.72], [-1.64, 5.75, 2.71], [-2.89, 4.97, 4.77], [-4.16, 7.16, 4.8], [-1.63, 7.16, 4.77], [-0.35, 4.97, 4.76], [-1.58, 4.2, 6.81], [-2.86, 6.38, 6.83], [-0.32, 6.38, 6.78], [0.94, 4.2, 6.86], [-2.83, 7.77, 8.92], [-1.54, 5.61, 8.83], [0.97, 5.65, 8.9], [-0.37, 7.71, 8.85], [-1.33, 7.03, 11.02], [-0.15, 4.81, 11.0], [-2.57, 4.96, 10.88], [-3.94, 7.05, 11.06], [4.68, 6.51, 0.65], [5.92, 4.34, 0.66], [3.36, 4.33, 0.66], [2.14, 6.57, 0.66], [5.95, 5.75, 2.72], [4.68, 7.94, 2.71], [2.15, 7.96, 2.73], [3.41, 5.75, 2.71], [2.17, 4.98, 4.78], [0.92, 7.18, 4.78], [3.44, 7.17, 4.77], [4.7, 4.97, 4.78], [3.46, 4.19, 6.85], [2.21, 6.39, 6.84], [4.72, 6.4, 6.81], [5.99, 4.2, 6.84], [2.33, 7.74, 8.94], [3.52, 5.6, 8.88], [5.9, 5.62, 8.87], [4.81, 7.82, 8.89], [3.92, 6.99, 11.04], [5.0, 4.73, 11.02], [2.37, 5.15, 10.95], [1.05, 7.21, 11.02], [0.81, 1.1, 9.54]], "top_of_the_easiest_route_A": [[-1.7, 2.94, 19.38], [0.83, 1.48, 19.42], [3.36, 0.02, 19.42], [2.54, 1.51, 20.56], [-2.52, 4.37, 20.56], [-0.04, 2.94, 20.56], [-4.22, 7.32, 19.38], [-1.7, 5.86, 19.42], [0.83, 4.4, 19.42], [0.01, 5.89, 20.56], [-5.05, 8.75, 20.56], [-2.57, 7.32, 20.56], [0.83, 7.32, 19.38], [3.36, 5.86, 19.42], [5.89, 4.4, 19.42], [5.06, 5.89, 20.56], [0.01, 8.75, 20.56], [2.49, 7.32, 20.56], [0.97, 2.94, 22.84], [2.03, 0.63, 22.84], [4.56, 0.86, 22.84], [-1.7, 2.94, 22.77], [-1.56, 7.32, 22.84], [-0.5, 5.01, 22.84], [2.03, 5.24, 22.84], [-4.22, 7.32, 22.77], [3.5, 7.32, 22.84], [4.56, 5.01, 22.84], [7.08, 5.24, 22.84], [0.83, 7.32, 22.77], [2.55, 1.49, 13.21], [-2.52, 4.37, 13.28], [-0.03, 2.9, 13.3], [-0.85, 1.43, 14.43], [1.69, 0.01, 14.41], [1.68, 2.91, 14.45], [3.37, 0.01, 15.64], [-1.69, 2.92, 15.65], [0.84, 1.45, 15.64], [-0.01, 0.01, 16.92], [-0.01, 2.92, 16.92], [2.52, 1.47, 16.92], [1.67, 2.93, 18.19], [-0.85, 1.47, 18.19], [1.68, 0.02, 18.19], [0.0, 5.84, 13.29], [-5.08, 8.75, 13.3], [-2.55, 7.29, 13.28], [-3.37, 5.83, 14.43], [-0.85, 4.38, 14.44], [-0.85, 7.3, 14.44], [0.84, 4.38, 15.66], [-4.22, 7.3, 15.65], [-1.69, 5.84, 15.65], [-2.53, 4.38, 16.92], [-2.54, 7.31, 16.92], [-0.01, 5.85, 16.92], [-0.86, 7.31, 18.19], [-3.38, 5.85, 18.19], [-0.85, 4.4, 18.19], [5.06, 5.83, 13.23], [0.01, 8.74, 13.24], [2.52, 7.3, 13.29], [1.68, 5.84, 14.44], [4.21, 4.38, 14.42], [4.22, 7.29, 14.42], [5.9, 4.38, 15.64], [0.84, 7.3, 15.65], [3.37, 5.84, 15.64], [2.52, 4.39, 16.92], [2.52, 7.31, 16.92], [5.05, 5.85, 16.92], [4.2, 7.31, 18.18], [1.68, 5.85, 18.19], [4.21, 4.4, 18.19], [2.11, 2.24, 0.65], [3.35, 0.07, 0.66], [0.79, 0.06, 0.65], [-0.43, 2.29, 0.64], [3.35, 1.58, 2.71], [2.09, 3.76, 2.7], [-0.44, 3.77, 2.7], [0.82, 1.57, 2.7], [-0.45, 0.88, 4.76], [-1.71, 3.1, 4.75], [0.82, 3.08, 4.74], [2.07, 0.88, 4.76], [0.8, 0.17, 6.8], [-0.46, 2.4, 6.77], [2.07, 2.37, 6.81], [3.32, 0.21, 6.87], [-0.51, 3.87, 8.79], [0.74, 1.65, 8.8], [3.23, 1.71, 9.08], [2.23, 3.93, 8.7], [1.32, 0.56, 11.01], [-1.01, 1.05, 11.04], [-1.93, 3.16, 11.03], [-0.42, 6.62, 0.66], [0.83, 4.45, 0.65], [-1.73, 4.45, 0.65], [-2.96, 6.67, 0.65], [0.82, 5.95, 2.7], [-0.45, 8.14, 2.72], [-2.98, 8.15, 2.71], [-1.72, 5.95, 2.71], [-3.0, 5.28, 4.78], [-4.24, 7.46, 4.77], [-1.72, 7.45, 4.79], [-0.46, 5.27, 4.76], [-1.75, 4.61, 6.8], [-3.02, 6.78, 6.9], [-0.47, 6.76, 6.86], [0.82, 4.57, 6.78], [-2.9, 8.33, 8.98], [-1.76, 6.11, 8.93], [0.78, 5.97, 8.9], [-0.41, 8.26, 8.95], [-1.28, 7.47, 11.09], [-0.68, 5.17, 10.96], [-3.0, 5.65, 11.08], [-3.85, 7.81, 11.1], [4.64, 6.62, 0.65], [5.88, 4.45, 0.65], [3.33, 4.45, 0.65], [2.1, 6.67, 0.64], [5.89, 5.96, 2.69], [4.61, 8.14, 2.71], [2.08, 8.14, 2.71], [3.35, 5.96, 2.7], [2.09, 5.27, 4.75], [0.8, 7.44, 4.76], [3.33, 7.46, 4.77], [4.63, 5.29, 4.74], [3.41, 4.62, 6.75], [2.06, 6.76, 6.83], [4.61, 6.81, 6.81], [5.89, 4.58, 6.85], [2.04, 8.21, 8.9], [3.34, 6.13, 8.85], [5.83, 6.13, 8.86], [4.59, 8.33, 8.91], [3.32, 8.1, 11.03], [3.45, 5.73, 11.18], [1.16, 6.83, 11.11], [1.11, 3.29, 10.87]]}, "notes_on_the_results": {"doubts": ["For Zr in place of Cu, with one Cu vacancy, at the interface: in this narrow cell it can travel through its periodic image, by a closed row of displaced atoms or by leaving a part of itself behind, which is no lone defect's route. Such forms, and the hops whose proposed paths do so, were set aside. ", "For Zr in place of Cu, with one Cu vacancy, at the interface: its highest hop along [-101] moves 7 atoms at once, by 9.2 Å in all, in a cell only 8.8 Å wide, so its barrier may depend on that width.", "For Zr in place of Cu, with one Cu vacancy, at the interface: its highest hop along [1-21] moves 7 atoms at once, by 9.2 Å in all, in a cell only 8.8 Å wide, so its barrier may depend on that width."]}, "run_times": ["search for forms and paths on the learned potential PET-MAD, 25 runs (107 to 148 atoms): 2 to 4,413 s each on 8 vCPUs (AMD EPYC, Intel Xeon).", "search for forms and paths on the learned potential PET-MAD, 5 runs (146 to 148 atoms): 45 to 1,739 s each on 16 vCPUs (AMD EPYC, Intel Xeon).", "force constants on the learned potential PET-MAD, from which DFT's optimiser starts, 43 runs (146 to 148 atoms): 41 to 122 s each on 8 vCPUs (AMD EPYC, Intel Xeon).", "r²SCAN relaxations of forms, paths and saddles in the DFT code, 19 runs (107 to 148 atoms): 104 to 2,124 s each on 8 vCPUs (AMD EPYC, AMD EPYC 9755, Intel Xeon).", "r²SCAN single point, with a search for lower electronic states, in the DFT code, 6 runs (107 to 147 atoms): 446 to 2,227 s each on 16 vCPUs (AMD EPYC, AMD EPYC 9755, Intel Xeon).", "PBEsol stresses of the perfect crystal, for its lattice, in the DFT code (1 atoms): 4 s on 16 vCPUs (AMD EPYC).", "PBEsol single point, with a search for lower electronic states, in the DFT code, 5 runs (108 to 147 atoms): 26 to 37 s each on one H100.", "RPBE stresses of the perfect crystal, for its lattice, in the DFT code (1 atoms): 5 s on 16 vCPUs (AMD EPYC).", "RPBE single point, with a search for lower electronic states, in the DFT code, 5 runs (108 to 147 atoms): 26 to 40 s each on one H100.", "r²SCAN relaxations of forms, paths and saddles in the DFT code, 35 runs (146 to 148 atoms): 10 to 114 s each on one H100.", "r²SCAN single point, with a search for lower electronic states, in the DFT code, 8 runs (108 to 146 atoms): 42 to 96 s each on one H100.", "r²SCAN single point, with a search for lower electronic states, in the DFT code (147 atoms): 46 s on one H200.", "PBEsol single point, with a search for lower electronic states, in the DFT code (147 atoms): 26 s on one H200.", "RPBE single point, with a search for lower electronic states, in the DFT code (147 atoms): 28 s on one H200.", "PBEsol single point, with a search for lower electronic states, in the DFT code, 3 runs (107 to 108 atoms): 253 to 455 s each on 16 vCPUs (AMD EPYC, Intel Xeon 6975P-C).", "RPBE single point, with a search for lower electronic states, in the DFT code, 3 runs (107 to 108 atoms): 441 to 510 s each on 16 vCPUs (AMD EPYC 9755, Intel Xeon 6975P-C)."]}